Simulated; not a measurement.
{"formula": "Rb2SnI2Br4", "space_group": "I4/mmm", "property": "refractive index and optical absorption", "method": {"name": "r²SCAN+rVV10 by independent particles, moved to HSE06's gap, without excitons, local fields, phonons or spin–orbit coupling", "program": "dft", "known_error": "In our tests on 54 crystals with direct gaps over 1.2 eV, it missed the refractive index measured below the gap by 3% on average, while Abbe numbers were about a quarter too high, and absorption near the edge was often only half the measured."}, "notes": ["If p, d or f levels of I form a band edge, spin–orbit coupling mixes them, which can brighten a weak or forbidden transition, though not one that parity forbids.", "The onsets share the error of HSE06's gap. In our tests on 31 oxides and halides of Zn, Cd, Ga, In, Ge, Sn or Sb, HSE06's gap was nearly always narrower than the measured one, by 0.55 eV on average.", "The remaining notes are on the crystal's structure and ground state.", "With spin–orbit coupling a gap in r²SCAN+rVV10 is usually too narrow, so it needn't be nearer the real one than the gap without."], "caution": "Some of these results are doubtful; see the notes after them.", "values": {"refractive_index_at_long_wavelengths": 1.97, "electronic_permittivity": 3.89, "refractive_index_at_589_nm": 2.2, "refractive_index_at_589_nm_by_polarisation": {"across c": 2.1, "along c": 2.37}, "birefringence_at_long_wavelengths": 0.102, "birefringence_at_589_nm": 0.267, "abbe_number": null, "onset_of_direct_absorption_at_1_per_μm_eV": 2.07, "onset_above_band_gap_eV": 0.55, "onset_of_direct_absorption_at_10_per_μm_eV": 3.01, "direct_absorption_at_589_nm_per_μm": 1.8, "efficiency_of_an_ideal_solar_cell_0.5_μm_thick_by_direct_absorption_percent": 14.6}, "structure": {"cell": {"a": 7.676, "c": 11.062}, "sites": [["Rb", "4d", 0, 0.5, 0.25], ["Sn", "2a", 0, 0, 0], ["I", "4e", 0, 0, 0.2562], ["Br", "8h", 0.2422, 0.2422, 0]], "relaxed_in": "r²SCAN+rVV10", "starting_structure": "a calculated one from the Alexandria database"}, "ground_state": {"method": "r²SCAN+rVV10", "program": "dft", "energy_above_hull_meV_per_atom": 13, "magnetic_order": "none"}, "notes_on_the_results": {"notes": ["Every transition is moved up by 0.59 eV, which makes the least direct gap 1.52 eV, as in HSE06. That is also its band gap.", "The transition across r²SCAN+rVV10's least direct gap, at Γ, is forbidden or nearly so: its Kane energy 2|p|²/m is under 0.01 eV. The first transition at that point whose mean Kane energy is 1 eV or more lies 0.54 eV higher.", "Direct absorption that is under 1 per μm, but can still matter in a thick piece, begins at the least direct gap of 1.52 eV.", "The polarisations' onsets lie close together: their spread, from where one reaches 1 per μm to where all do, is 0.04 eV.", "Up to 9 eV, the mean ε₂, smoothed by 0.1 eV, has peaks of 1.3 at 3.1 eV, 4.5 at 5.9 eV, 4.2 at 6.5 eV and 6.3 at 8.7 eV.", "Light of 589 nm lies above the direct gap, so the index there is the real part of a complex one, which we haven't tested and which can change fast with the wavelength. The mean index rises by 0.0294 from 656 to 486 nm, for an Abbe number of 40.6, which doesn't count, since the crystal absorbs at or near those wavelengths.", "Sunlight (AM1.5G) offers 28.3 mA/cm² above the band gap of 1.52 eV, of which a film 500 nm thick on a mirror, with no reflection at its front, absorbs 13.2. With only the radiative loss of a perfect absorber with that gap, a film's efficiency would be 14.6%.", "Spin–orbit coupling, which is left out, narrows the least direct gap by 0.19 eV, and may move the onsets by as much. The absorption at 589 nm could then be much stronger.", "The remaining notes are on the crystal's structure and ground state.", "At its size, the gap in r²SCAN+rVV10 is typically 20 to 40% too narrow, by our tests, and can be under half the real one."]}, "run_times": {"this_property": ["HSE06 single point with band energies (9 atoms, 75 k-points, bands at 4 k-points): 40 s on 16 vCPUs (Intel Xeon).", "r²SCAN+rVV10 single point with independent-particle optics (9 atoms, 5×5×5 k-mesh, 103 bands, k·p interpolation between the k-points): 40 s on 4 vCPUs (AMD EPYC).", "r²SCAN+rVV10 single point with independent-particle optics (9 atoms, 5×5×5 k-mesh, 1 k-point for the optics, 16 empty bands): 17 s on 4 vCPUs (AMD EPYC).", "Together these used 14 vCPU-minutes."]}}